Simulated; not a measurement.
{"formula": "Sc2ZnSb", "space_group": "Amm2", "property": "plasma frequency and Fermi velocity", "method": {"name": "r²SCAN", "program": "The DFT code and BoltzTraP2 26.3.1", "known_error": "In our tests on 28 metals, its plasma frequencies missed the measured ones by 13% in the median and were mostly too high, most of all in the magnets Fe and FeSn, at 1.7 and 2.6 times the measured."}, "notes": ["BoltzTraP2 interpolated the bands from 385 irreducible k-points. The sums over the Fermi surface are at 300 K, without spin–orbit coupling. The plasma frequency is Drude's, unscreened. All electrons are taken to have one mean free path λ, which isn't calculated. Correlations that make electrons heavier are left out."], "structure": {"cell": {"a": 3.99, "b": 4.073, "c": 10.583}, "sites": [["Sc", "2a", 0, 0, 0], ["Sc", "2b", 0.5, 0, 0.2834], ["Zn", "2a", 0, 0, 0.7406], ["Sb", "2b", 0.5, 0, 0.5632]], "relaxed_in": "r²SCAN", "starting_structure": "a calculated one from the Alexandria database"}, "values": {"plasma_frequency_eV": 3.25, "rms_fermi_velocity_1e5_m_per_s": 3.6, "resistivity_times_mean_free_path_1e-16_ohm_m2": 17.2, "lowest_plasma_frequency_eV": 2.47, "highest_plasma_frequency_eV": 4.11, "resistivity_times_mean_free_path_along_best_axis_1e-16_ohm_m2": 10.7, "resistivity_times_mean_free_path_along_worst_axis_1e-16_ohm_m2": 28.2}, "ground_state": {"method": "r²SCAN", "program": "dft", "energy_above_hull_meV_per_atom": 86, "magnetic_order": "none"}, "notes_on_the_results": {"notes": ["The plasma frequency is 4.11 eV along a, 2.95 along c and 2.47 along b, with a root mean square of 3.25. On their own k-mesh, these sums have 0.67 states per eV and atom at the Fermi level.", "The resistivity times λ is 10.7 × 10⁻¹⁶ Ω m² along a, 22.0 along c and 28.2 along b, with a harmonic mean of 17.2."]}, "run_times": {"this_property": ["r²SCAN single point with band energies, 3 runs (4 atoms, 512 k-points): from 16 s (bands at 320 k-points) to 36 s (bands at 385 k-points) on 4 vCPUs, summing to 80 s.", "BoltzTraP2, band interpolation and Boltzmann transport, 2 runs (4 atoms, 3 bands): 3 s (156 irreducible k-points) and 3 s (385 irreducible k-points) on 4 vCPUs (Intel Xeon).", "Together these used 5.7 vCPU-minutes."]}}